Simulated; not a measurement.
{"formula": "NaLuSiO4", "space_group": "Pnma", "property": "phonon spectrum", "method": {"name": "harmonic phonons by finite displacements in r²SCAN", "program": "The DFT code for the forces and phonopy 4.13 for the interpolation, with our own scripts for the force constants and sums", "known_error": "In our tests of r²SCAN on insulators without moments, the highest optical frequency at Γ, without any longitudinal shift, was typically 1.3% from the measured one (91 crystals) and the entropy at 298 K 1.2% (62), with nine in ten within about 6 and 4%, but one soft polar mode was 30% too low."}, "notes": ["The force constants are from frozen waves at 8 distinct wavevectors, on a superlattice that is at least 10 Å across.", "The LO–TO splitting is from Born charges and ε∞ found by perturbation theory with r²SCAN.", "The optical frequencies at Γ are without the shift of the longitudinal modes.", "The sums over the modes are given whether or not the crystal survives to each temperature, and leave out anharmonicity and thermal expansion.", "An instability between the calculated wavevectors could be missed, as could a weak one to a uniform strain.", "The Debye temperature is that of a Debye spectrum with the same mean frequency, and can lie far from the usual one, which rests on the sound waves.", "The dispersion's lines are in the reciprocal axes of the conventional cell, and run from Γ up to the wave that doubles the primitive cell. A point with * is interpolated, which is least sure for the lowest branches, and can make a real mode imaginary. At ζ = 0 the longitudinal modes have their shift for that direction.", "Wavevectors q are in the reciprocal axes of the conventional cell.", "The remaining notes are on the crystal's structure and ground state.", "The gap in r²SCAN is typically 20 to 30% too narrow, by our tests."], "caution": "The crystal's structure or ground state is in some doubt; see the notes after the results.", "values": {"has_imaginary_modes": false, "highest_frequency_cm-1": 1068, "optical_frequencies_at_gamma_cm-1": [70, 77, 97, 119, 120, 123, 128, 129, 134, 142, 147, 156, 160, 171, 180, 181, 184, 188, 189, 201, 205, 214, 219, 224, 232, 241, 242, 243, 249, 267, 268, 270, 275, 280, 293, 296, 298, 304, 316, 319, 323, 323, 324, 325, 342, 394, 405, 408, 417, 421, 443, 459, 462, 468, 469, 517, 520, 523, 529, 530, 551, 578, 579, 611, 633, 804, 809, 812, 819, 836, 838, 844, 852, 905, 909, 925, 945, 959, 973, 987, 1042], "highest_longitudinal_frequency_at_gamma_cm-1": 1068, "frequencies_at_zone_boundary_cm-1": {"q = (1/2, 0, 0)": [47, 47, 49, 49, 89, 89, 108, 108, 119, 119, 137, 137, 138, 138, 163, 163, 171, 171, 189, 189, 192, 192, 204, 204, 214, 214, 223, 223, 242, 242, 251, 251, 273, 273, 275, 275, 287, 287, 306, 306, 309, 309, 318, 318, 336, 336, 345, 345, 398, 398, 414, 414, 430, 430, 465, 465, 474, 474, 520, 520, 524, 524, 544, 544, 578, 578, 633, 633, 805, 805, 816, 816, 838, 838, 849, 849, 907, 907, 950, 950, 978, 978, 1042, 1042], "q = (0, 1/2, 0)": [79, 79, 80, 80, 99, 99, 105, 105, 127, 127, 129, 129, 162, 162, 166, 166, 171, 171, 180, 180, 192, 192, 197, 197, 225, 225, 227, 227, 249, 249, 254, 254, 268, 268, 279, 279, 287, 287, 293, 293, 298, 298, 306, 306, 322, 322, 340, 340, 417, 417, 427, 427, 441, 441, 444, 444, 492, 492, 519, 519, 532, 532, 534, 534, 593, 593, 600, 600, 826, 826, 829, 829, 842, 842, 873, 873, 921, 921, 925, 925, 966, 966, 1003, 1003], "q = (1/2, 1/2, 0)": [87, 87, 87, 87, 90, 90, 90, 90, 135, 135, 135, 135, 163, 163, 163, 163, 174, 174, 174, 174, 194, 194, 194, 194, 227, 227, 227, 227, 249, 249, 249, 249, 271, 271, 271, 271, 291, 291, 291, 291, 307, 307, 307, 307, 331, 331, 331, 331, 421, 421, 421, 421, 444, 444, 444, 444, 504, 504, 504, 504, 533, 533, 533, 533, 597, 597, 597, 597, 828, 828, 828, 828, 852, 852, 852, 852, 925, 925, 925, 925, 989, 989, 989, 989], "q = (0, 0, 1/2)": [88, 88, 90, 90, 100, 100, 104, 104, 107, 107, 114, 114, 136, 136, 163, 163, 177, 177, 190, 190, 190, 190, 210, 210, 215, 215, 218, 218, 242, 242, 250, 250, 265, 265, 265, 265, 268, 268, 295, 295, 304, 304, 319, 319, 324, 324, 332, 332, 403, 403, 422, 422, 454, 454, 466, 466, 482, 482, 517, 517, 520, 520, 534, 534, 587, 587, 615, 615, 808, 808, 813, 813, 836, 836, 846, 846, 907, 907, 945, 945, 995, 995, 1031, 1031], "q = (1/2, 0, 1/2)": [89, 89, 93, 93, 94, 94, 94, 94, 105, 105, 127, 127, 136, 136, 166, 166, 175, 175, 188, 188, 190, 190, 210, 210, 218, 218, 221, 221, 241, 241, 246, 246, 264, 264, 265, 265, 267, 267, 295, 295, 304, 304, 320, 320, 324, 324, 332, 332, 403, 403, 422, 422, 460, 460, 466, 466, 477, 477, 517, 517, 520, 520, 533, 533, 587, 587, 615, 615, 808, 808, 813, 813, 836, 836, 846, 846, 918, 918, 929, 929, 1001, 1001, 1030, 1030], "q = (1/2, 1/2, 1/2)": [89, 89, 89, 89, 104, 104, 104, 104, 134, 134, 134, 134, 165, 165, 165, 165, 177, 177, 177, 177, 208, 208, 208, 208, 216, 216, 216, 216, 226, 226, 226, 226, 269, 269, 269, 269, 279, 279, 279, 279, 305, 305, 305, 305, 330, 330, 330, 330, 419, 419, 419, 419, 462, 462, 462, 462, 502, 502, 502, 502, 527, 527, 527, 527, 591, 591, 591, 591, 823, 823, 823, 823, 846, 846, 846, 846, 920, 920, 920, 920, 1012, 1012, 1012, 1012], "q = (0, 1/2, 1/2)": [92, 92, 93, 93, 104, 104, 118, 118, 125, 125, 132, 132, 154, 154, 164, 164, 175, 175, 185, 185, 206, 206, 211, 211, 211, 211, 215, 215, 227, 227, 231, 231, 266, 266, 271, 271, 281, 281, 282, 282, 304, 304, 307, 307, 328, 328, 329, 329, 417, 417, 420, 420, 464, 464, 465, 465, 489, 489, 508, 508, 527, 527, 531, 531, 586, 586, 594, 594, 820, 820, 831, 831, 836, 836, 850, 850, 905, 905, 942, 942, 994, 994, 1024, 1024]}, "dispersion_cm-1": {"(ζ, 0, 0)": {"ζ = 0": [0, 0, 0, 70, 77, 97, 119, 120, 123, 128, 129, 134, 142, 147, 157, 160, 171, 180, 181, 184, 189, 195, 201, 205, 214, 219, 224, 232, 241, 242, 243, 252, 267, 268, 270, 280, 292, 293, 298, 303, 314, 316, 319, 323, 323, 325, 342, 362, 394, 405, 408, 417, 421, 443, 459, 462, 469, 484, 517, 520, 523, 530, 533, 551, 578, 579, 633, 633, 804, 809, 812, 819, 836, 843, 844, 852, 905, 909, 945, 959, 964, 987, 1041, 1042], "ζ = 1/4*": [25, 26, 45, 63, 70, 100, 117, 119, 119, 120, 134, 135, 140, 141, 161, 161, 168, 178, 184, 187, 190, 194, 202, 204, 215, 217, 220, 233, 236, 244, 248, 252, 269, 271, 271, 278, 289, 291, 300, 305, 313, 313, 316, 321, 330, 331, 340, 357, 395, 402, 411, 416, 424, 438, 463, 464, 468, 481, 518, 521, 522, 528, 537, 549, 578, 579, 633, 633, 804, 808, 814, 818, 837, 841, 846, 851, 906, 909, 947, 954, 970, 985, 1041, 1042], "ζ = 1/2": [47, 47, 49, 49, 89, 89, 108, 108, 119, 119, 137, 137, 138, 138, 163, 163, 171, 171, 189, 189, 192, 192, 204, 204, 214, 214, 223, 223, 242, 242, 251, 251, 273, 273, 275, 275, 287, 287, 306, 306, 309, 309, 318, 318, 336, 336, 345, 345, 398, 398, 414, 414, 430, 430, 465, 465, 474, 474, 520, 520, 524, 524, 544, 544, 578, 578, 633, 633, 805, 805, 816, 816, 838, 838, 849, 849, 907, 907, 950, 950, 978, 978, 1042, 1042]}, "(0, ζ, 0)": {"ζ = 0": [0, 0, 0, 70, 77, 97, 119, 120, 125, 128, 129, 134, 142, 147, 156, 160, 180, 181, 184, 188, 189, 189, 205, 209, 214, 219, 224, 232, 241, 242, 245, 249, 267, 268, 275, 280, 287, 293, 296, 298, 303, 316, 323, 323, 324, 325, 342, 342, 394, 408, 412, 417, 421, 443, 459, 462, 468, 517, 520, 520, 523, 529, 530, 551, 578, 579, 611, 633, 809, 812, 819, 836, 838, 844, 852, 905, 909, 912, 925, 945, 959, 973, 987, 1042], "ζ = 1/4*": [41, 44, 71, 85, 90, 98, 109, 111, 117, 127, 137, 137, 139, 151, 161, 174, 176, 180, 182, 187, 192, 195, 196, 202, 209, 216, 231, 232, 243, 246, 249, 254, 267, 272, 272, 273, 289, 292, 294, 296, 309, 310, 312, 312, 313, 333, 337, 343, 411, 413, 415, 421, 426, 443, 454, 460, 471, 512, 519, 519, 526, 530, 531, 544, 583, 584, 606, 620, 815, 820, 824, 839, 840, 847, 850, 895, 909, 918, 923, 940, 961, 971, 991, 1027], "ζ = 1/2": [79, 79, 80, 80, 99, 99, 105, 105, 127, 127, 129, 129, 162, 162, 166, 166, 171, 171, 180, 180, 192, 192, 197, 197, 225, 225, 227, 227, 249, 249, 254, 254, 268, 268, 279, 279, 287, 287, 293, 293, 298, 298, 306, 306, 322, 322, 340, 340, 417, 417, 427, 427, 441, 441, 444, 444, 492, 492, 519, 519, 532, 532, 534, 534, 593, 593, 600, 600, 826, 826, 829, 829, 842, 842, 873, 873, 921, 921, 925, 925, 966, 966, 1003, 1003]}, "(0, 0, ζ)": {"ζ = 0": [0, 0, 0, 70, 77, 97, 119, 120, 123, 128, 129, 134, 142, 147, 156, 160, 171, 181, 183, 186, 188, 189, 201, 205, 214, 219, 224, 232, 241, 243, 249, 251, 267, 270, 274, 275, 280, 293, 296, 298, 316, 319, 322, 323, 324, 325, 342, 358, 394, 405, 408, 417, 421, 443, 462, 468, 469, 471, 517, 520, 523, 529, 530, 551, 579, 611, 614, 633, 804, 809, 812, 819, 836, 838, 844, 852, 905, 909, 925, 959, 973, 987, 1003, 1068], "ζ = 1/4*": [50, 53, 79, 81, 89, 93, 114, 114, 115, 121, 123, 130, 130, 140, 161, 175, 179, 180, 183, 189, 189, 191, 194, 196, 215, 225, 226, 227, 234, 236, 252, 253, 265, 267, 273, 273, 273, 277, 294, 304, 307, 310, 317, 318, 326, 326, 336, 347, 396, 407, 412, 420, 439, 449, 464, 468, 475, 479, 516, 520, 521, 524, 531, 539, 576, 603, 614, 628, 805, 810, 811, 817, 836, 837, 844, 848, 906, 909, 931, 960, 985, 997, 1003, 1054], "ζ = 1/2": [88, 88, 90, 90, 100, 100, 104, 104, 107, 107, 114, 114, 136, 136, 163, 163, 177, 177, 190, 190, 190, 190, 210, 210, 215, 215, 218, 218, 242, 242, 250, 250, 265, 265, 265, 265, 268, 268, 295, 295, 304, 304, 319, 319, 324, 324, 332, 332, 403, 403, 422, 422, 454, 454, 466, 466, 482, 482, 517, 517, 520, 520, 534, 534, 587, 587, 615, 615, 808, 808, 813, 813, 836, 836, 846, 846, 907, 907, 945, 945, 995, 995, 1031, 1031]}}, "density_of_states": {"bin_width_cm-1": 100, "percent_of_modes": [6, 20, 21, 10, 12, 10, 2, 0, 10, 7, 2]}, "mean_frequency_cm-1": 409, "mean_frequency_by_element_cm-1": {"Na": 213, "Lu": 138, "Si": 588, "O": 481}, "debye_temperature_of_the_mean_frequency_K": 785, "widest_gap_cm-1": 171, "branch_groups": [{"branches": 48, "range_cm-1": [0, 362], "kinetic_energy_percent": {"O": 42, "Na": 25, "Lu": 25}}, {"branches": 16, "range_cm-1": [394, 551], "kinetic_energy_percent": {"O": 85, "Si": 14}}, {"branches": 4, "range_cm-1": [576, 633], "kinetic_energy_percent": {"O": 83, "Si": 16}}, {"branches": 16, "range_cm-1": [804, 1068], "kinetic_energy_percent": {"O": 68, "Si": 32}}], "zero_point_energy_meV_per_atom": 76.1, "vibrational_free_energy_meV_per_atom": {"50 K": 76, "100 K": 75, "200 K": 66, "298 K": 50, "600 K": -32, "1000 K": -194}, "vibrational_entropy_J_per_K_mol_atoms": {"50 K": 1.1, "100 K": 4.5, "200 K": 12.1, "298 K": 18.5, "600 K": 32.8, "1000 K": 44.7}, "isochoric_heat_capacity_J_per_K_mol_atoms": {"50 K": 2.6, "100 K": 7.6, "200 K": 14.3, "298 K": 17.9, "600 K": 22.5, "1000 K": 24.0}, "isochoric_specific_heat_at_298_K_J_per_g_K": 0.433, "mean_on_site_force_constant_N_per_m": {"Na": 68, "Lu": 263, "Si": 731, "O": 280}, "rms_displacement_along_one_axis_at_298_K_Å": {"Na": 0.103, "Lu": 0.064, "Si": 0.065, "O": 0.082}, "rms_displacement_along_one_axis_at_0_K_Å": {"Na": 0.062, "Lu": 0.029, "Si": 0.04, "O": 0.055}, "rms_displacement_by_axis_at_298_K_Å": {"Na": {"a": 0.11, "b": 0.102, "c": 0.096}, "Lu": {"a": 0.061, "b": 0.065, "c": 0.066}, "Si": {"a": 0.062, "b": 0.068, "c": 0.063}, "O": {"a": 0.081, "b": 0.085, "c": 0.08}}}, "structure": {"cell": {"a": 11, "b": 6.308, "c": 5.095}, "sites": [["Na", "4a", 0, 0, 0], ["Lu", "4c", 0.2206, 0.25, 0.4977], ["Si", "4c", 0.3996, 0.25, 0.0593], ["O", "4c", 0.0388, 0.25, 0.3355], ["O", "4c", 0.3862, 0.25, 0.7449], ["O", "8d", 0.1729, 0.5496, 0.7016]], "relaxed_in": "r²SCAN", "starting_structure": "a calculated one from the Alexandria database"}, "ground_state": {"method": "r²SCAN", "program": "dft", "energy_above_hull_meV_per_atom": 0, "magnetic_order": "none"}, "notes_on_the_results": {"notes": ["The zone's boundary is listed only where a wave doubles the cell. The softest mode there has 69% of its kinetic energy on Lu and 17% on O, and moves the atoms mostly along b. Lu moves furthest.", "The remaining notes are on the crystal's structure and ground state.", "Learned potentials relaxed some other structures of this formula and put them higher, and DFT didn't calculate them, so one may still be lower."]}, "run_times": {"this_property": ["r²SCAN single point (28 atoms, 32 k-points): 33 s on 4 vCPUs (Intel Xeon).", "r²SCAN single point, 114 runs: from 6 s (28 atoms, 32 k-points) to 64 s (56 atoms, 16 k-points) on 16 vCPUs, summing to 50 min.", "r²SCAN DFPT permittivity and Born charges with their ground state (28 atoms, 36 k-points, further k-points of its own for the field's response): 39 s on 16 vCPUs (Intel Xeon).", "phonopy, phonon spectrum and thermal properties from given force constants (28 atoms): 5 s on 4 vCPUs (AMD EPYC).", "phonopy, phonon density of states from given force constants (28 atoms): 2 s on 4 vCPUs (AMD EPYC).", "phonopy, phonon dispersion from given force constants (28 atoms): 2 s on 4 vCPUs (AMD EPYC).", "Together these used 13 vCPU-hours."]}}